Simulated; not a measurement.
{"formula": "CsAg2NbBr8", "space_group": "P-1", "property": "band gap", "method": {"name": "HSE06, without phonons or spin–orbit coupling, but for the values that name the coupling", "program": "dft", "known_error": "In our tests on nine compounds of Cu with an early transition metal, HSE06 was usually too wide, by 0.3 eV on average, and in two such oxides of Ag it was within 0.25."}, "notes": ["The change that spin–orbit coupling makes to the gap is from HSE06 made self-consistent with it.", "Coordinates of k are in the reciprocal axes of the conventional cell."], "values": {"band_gap_eV": 0.77, "gap_type": "direct", "valence_top_at": "zone-boundary point k = (0.5, 0, −0.5)", "conduction_bottom_at": "zone-boundary point k = (0.5, 0, −0.5)", "least_direct_gap_eV": 0.77, "band_gap_with_spin_orbit_eV": 0.76, "least_direct_gap_with_spin_orbit_eV": 0.76}, "structure": {"cell": {"a": 6.545, "b": 7.416, "c": 8.685, "alpha": 105.88, "beta": 99.84, "gamma": 87.73}, "sites": [["Cs", "1a", 0, 0, 0], ["Ag", "2i", 0.4606, 0.5107, 0.1843], ["Nb", "1g", 0, 0.5, 0.5], ["Br", "2i", 0.0392, 0.5176, 0.2152], ["Br", "2i", 0.1923, 0.8051, 0.6184], ["Br", "2i", 0.3342, 0.3162, 0.5181], ["Br", "2i", 0.519, 0.7901, 0.055]], "relaxed_in": "r²SCAN+rVV10", "starting_structure": "a calculated one from the Alexandria database"}, "ground_state": {"method": "r²SCAN+rVV10", "program": "dft", "energy_above_hull_meV_per_atom": 79, "band_gap_eV": 0.25, "magnetic_order": "none"}, "run_times": {"this_property": ["HSE06 single point with band energies, 2 runs (12 atoms, 45 k-points, bands at 7 k-points): 19 to 41 s each on 32 vCPUs.", "HSE06 single point with band energies, 2 runs (12 atoms, 12 k-points): 24 s (bands at 6 k-points) and 38 s (bands at 7 k-points) on 16 vCPUs.", "HSE06 single point (12 atoms, 45 k-points): 24 s on 32 vCPUs (Intel Xeon).", "HSE06 single point (12 atoms, 12 k-points): 14 s on 16 vCPUs (Intel Xeon).", "r²SCAN+SOC single point with band energies (12 atoms, 36 k-points, with a search for the band edges over many further k-points): 32 s on 16 vCPUs (Intel Xeon).", "HSE06+SOC single point with band energies, 2 runs (12 atoms, 12 k-points): 37 s (bands at 1 k-point) and 69 s (bands at 7 k-points) on 16 vCPUs (AMD EPYC).", "r²SCAN single point (12 atoms, 24 k-points): 13 s on 4 vCPUs (Intel Xeon).", "r²SCAN single point (12 atoms, 112 k-points): 6 s on 16 vCPUs (AMD EPYC).", "r²SCAN single point with band energies, 2 runs (12 atoms, 60 k-points): 10 s (bands at 7 k-points) and 30 s (bands at 195 k-points) on 16 vCPUs (Intel Xeon).", "Together these used 1.9 vCPU-hours."]}}